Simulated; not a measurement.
{"material": "amorphous SiO₂/largely crystalline HfO₂ with an oxide layer of 50% Dy and 50% Hg", "family": "dipole layers between amorphous silica and largely crystalline hafnia", "design": {"dopant": "Hg", "codopant": "Dy", "share": 50}, "added_cations_1e14_per_cm2": {"Dy": 3.63, "Hg": 3.63}, "method": "Learned potentials made this structure. NEP89 quenched the two films, and PET-MAD relaxed them, and then, with every mass set to 25 u, melted the middle of the stack at 5000 K, held it at 3200 K for 4.5 ps, cooled it to 1400 K in 9 ps and then to 100 K, and relaxed it. r²SCAN in our DFT code at 500 eV (PAW, Γ point, dipole correction) then relaxed it for up to 12 steps, towards 0.12 eV/Å. Atoms tagged 0 stayed where the potentials put them, and those tagged 2 moved as one body. The undoped stacks' and crystalline oxides' values were calculated beforehand in our DFT code, with the same PAW files. A threshold shift is the vacuum step of a blank, which is the same stack with a layer of HfO₂, less this stack's. The learned potential is poor for open 4f shells, so it melted Y in place of Dy, and only the DFT relaxation tells the two apart. There Dy is trivalent, with its 4f electrons held in the core, so their levels are left out of the gap.", "check_against_measurements": "This method missed its check: for six elements, differences between mean shifts were 0.32 V off, where 0.25 was allowed and predicting no change gives 0.44. That supports a large change's direction, and not its size. The other quantities are unchecked. Measured with Dy alone, in other stacks: about −0.25 V from a 1 nm cap, of which an unknown share reached the interface (Van Elshocht et al., Journal of Vacuum Science and Technology B 27, 209, 2009). No measured shift was compared for Hg.", "limits": "There is no silicon channel, gate metal or fixed charge, and the layer was put at the interface by hand. The potentials have no explicit long-range electrostatics. PET-MAD's energies favour large dipoles more than r²SCAN's do, so it probably exaggerates differences between layers. The slab's free faces can set its gap. The melt's height is fixed by an assumed volume for each oxide, which the added thickness mostly repeats.", "note": "This is one small glass. Its step scatters from glass to glass by 0.6 to 1.2 V, depending on the layer, so only the mean of many is a prediction. A state's shares are as our DFT code divides it among the atoms, and another division would give other shares.", "caution": "Some of these results are doubtful; see the notes after them.", "zero_of_the_shifts": "The blank only adds HfO₂ to HfO₂, which should shift nothing, yet its vacuum step lies 0.26 ± 0.05 V from that of the stack with no layer, for an unknown cause. So the zero of these shifts is unsure by about that much, and those from the blank were mostly more negative than the measured ones.", "left_out_of_the_mean_because": "the gap was under 0.2 eV", "r2SCAN": {"vacuum_step_hafnia_less_silica_eV": -1.776, "slab_gap_eV": 0.105, "highest_filled_state_shares": {"Si": 0.01, "O": 0.81, "Hf": 0.04, "Dy": 0.01, "Hg": 0.13}, "lowest_empty_state_shares": {"Si": 0.01, "O": 0.67, "Hf": 0.03, "Dy": 0.01, "Hg": 0.28}, "threshold_shift_V": 0.38, "largest_force_left_eV_per_angstrom": 0.964, "dopants": {"Dy": {"effective_coordination_number": 5.88, "oxygen_bond_angstrom": 2.281, "share_of_its_oxygens_on_Si": 0.3, "share_of_its_oxygens_on_Hf": 0.7}, "Hg": {"effective_coordination_number": 2.53, "oxygen_bond_angstrom": 2.153, "share_of_its_oxygens_on_Si": 0.4, "share_of_its_oxygens_on_Hf": 0.4}}, "Si_O_Si_bridges": 45, "oxygens_on_one_Si": 6, "O_O_bonds": 0}, "structure_from_the_learned_potentials": {"cell_angstrom": [10.5, 10.5, 29.0], "elements": "Si O O Si O O O O O O O O O O Si O O O O Si O Si O Si O O O Si O O Si O Si Si O O O O O Si O O Si Si Si Si Si O O O O O O Si Si O O O Si Si Si Si O O O O O O Si Si O O O O Hf O O Hf Hf O O Hf O O O O O Hf Hf O O Hf Hf O O Hf O O O O O Hf O O O Hf Hf Hf O O Hf O O O Hf O O O O O O O O Hf O Hf Hf Hf Hf O O O O O O O O Hf Hf Hf Hf O O O O Dy Hg O O O O Dy O Hg O O O Dy Dy O Hg Hg", "tags": "100111110011010010000000101011011001100100010100000110010011110011111001221221222221111112221121211121212221121212221122112211212111221212221111111111111111111111", "positions_angstrom": [[5.926, 5.861, 9.753], [6.033, 1.217, 6.284], [3.886, 8.082, 8.6], [4.24, 3.989, 13.296], [1.256, 1.418, 11.94], [0.121, 6.771, 11.706], [3.317, 3.142, 12.217], [6.355, 4.4, 10.399], [4.447, 2.524, 8.011], [1.002, 2.716, 5.248], [3.666, 0.405, 12.054], [7.755, 2.585, 11.752], [8.086, 0.843, 7.97], [1.499, 7.841, 9.732], [3.244, 1.565, 8.541], [6.092, 9.52, 7.817], [0.316, 4.171, 12.395], [9.304, 9.105, 8.019], [6.905, 5.936, 6.013], [1.547, 9.244, 5.851], [5.449, 5.414, 8.263], [9.769, 4.477, 8.48], [0.288, 3.91, 7.38], [2.596, 6.413, 5.974], [6.163, 0.514, 12.595], [10.462, 9.365, 5.572], [10.205, 0.433, 9.902], [6.982, 0.121, 6.987], [4.505, 5.618, 12.949], [4.665, 6.482, 10.597], [2.14, 1.703, 5.862], [8.631, 5.064, 11.43], [4.222, 6.97, 12.071], [4.805, 9.402, 8.788], [7.857, 9.764, 5.918], [8.723, 3.48, 9.339], [2.646, 7.383, 12.085], [8.753, 5.523, 7.79], [1.642, 5.239, 5.376], [2.831, 1.74, 11.616], [5.622, 3.816, 6.112], [9.032, 7.354, 5.956], [8.516, 5.862, 6.226], [6.775, 2.018, 12.982], [4.952, 2.414, 6.46], [0.128, 0.262, 11.483], [9.152, 8.893, 6.384], [4.192, 6.049, 5.955], [2.104, 0.169, 5.31], [2.278, 7.878, 5.269], [9.487, 4.816, 5.365], [2.852, 1.929, 10.021], [0.793, 9.294, 11.765], [5.515, 5.344, 6.628], [2.284, 7.912, 8.352], [5.212, 9.683, 10.335], [2.138, 6.531, 7.529], [2.01, 1.713, 7.499], [8.866, 10.304, 9.08], [1.29, 7.822, 11.323], [10.261, 5.219, 11.327], [7.837, 3.841, 10.682], [3.814, 0.082, 8.378], [1.738, 9.137, 7.455], [0.16, 5.061, 9.733], [7.955, 9.813, 10.267], [7.098, 6.938, 9.763], [4.965, 8.435, 12.535], [5.031, 10.01, 11.912], [0.465, 4.179, 5.79], [3.65, 2.209, 5.513], [8.607, 1.433, 17.828], [7.237, 10.111, 23.686], [1.989, 3.1, 23.703], [7.272, 8.433, 19.478], [1.989, 10.104, 23.691], [4.432, 6.597, 23.752], [2.39, 8.341, 19.611], [5.861, 3.1, 22.212], [9.676, 3.104, 23.749], [7.236, 3.107, 23.679], [0.616, 10.105, 22.22], [9.678, 6.607, 23.743], [8.237, 8.181, 13.577], [6.693, 4.025, 17.822], [8.471, 10.126, 19.814], [0.834, 6.563, 20.013], [7.384, 2.505, 16.435], [2.388, 4.885, 19.571], [1.989, 6.607, 23.702], [4.432, 3.095, 23.747], [0.618, 3.106, 22.228], [4.818, 3.052, 18.018], [8.601, 2.988, 19.845], [10.001, 4.855, 21.934], [4.764, 10.147, 18.372], [2.025, 8.352, 21.74], [6.089, 1.272, 18.052], [5.44, 2.755, 16.131], [0.815, 1.52, 18.011], [7.273, 8.354, 21.735], [10.364, 6.608, 18.129], [10.0, 8.356, 21.928], [3.661, 4.697, 17.66], [2.028, 4.857, 21.747], [8.531, 8.355, 23.317], [3.281, 1.347, 23.325], [7.416, 1.322, 19.612], [1.002, 8.378, 18.138], [7.275, 4.862, 21.73], [2.156, 1.416, 19.622], [4.432, 10.097, 23.75], [6.536, 6.558, 19.988], [9.678, 10.105, 23.742], [8.528, 1.355, 23.314], [7.272, 1.356, 21.728], [0.505, 6.612, 16.239], [9.106, 3.546, 16.471], [10.0, 1.358, 21.93], [4.745, 1.348, 21.928], [3.475, 8.706, 17.832], [2.824, 10.228, 15.308], [4.75, 4.851, 21.937], [3.281, 8.347, 23.325], [6.01, 3.086, 20.07], [7.339, 4.699, 19.612], [8.528, 4.855, 23.317], [1.863, 1.111, 16.175], [5.862, 10.101, 22.217], [3.368, 6.604, 19.729], [6.19, 8.819, 17.905], [3.175, 6.644, 15.546], [2.025, 1.36, 21.74], [4.748, 8.349, 21.934], [3.393, 1.323, 17.725], [7.238, 6.606, 23.696], [0.854, 10.198, 20.09], [0.619, 6.606, 22.225], [5.867, 6.601, 22.222], [3.284, 4.848, 23.33], [9.946, 3.218, 18.328], [5.98, 10.119, 20.106], [3.494, 3.952, 14.677], [9.06, 5.171, 18.728], [7.738, 2.027, 14.339], [2.028, 4.88, 15.922], [6.987, 7.18, 15.01], [0.834, 3.085, 20.104], [8.876, 7.979, 18.318], [3.386, 10.204, 19.883], [5.66, 3.172, 13.196], [10.075, 2.537, 13.567], [0.233, 10.196, 16.058], [9.549, 9.388, 14.567], [9.59, 0.57, 12.676], [1.029, 4.668, 18.013], [3.38, 3.081, 19.667], [10.007, 10.06, 18.31], [2.108, 8.339, 16.131], [1.102, 2.578, 15.119], [7.831, 7.972, 11.451], [5.11, 6.089, 16.402]]}, "structure_after_r2SCAN": {"cell_angstrom": [10.5, 10.5, 29.0], "elements": "Si O O Si O O O O O O O O O O Si O O O O Si O Si O Si O O O Si O O Si O Si Si O O O O O Si O O Si Si Si Si Si O O O O O O Si Si O O O Si Si Si Si O O O O O O Si Si O O O O Hf O O Hf Hf O O Hf O O O O O Hf Hf O O Hf Hf O O Hf O O O O O Hf O O O Hf Hf Hf O O Hf O O O Hf O O O O O O O O Hf O Hf Hf Hf Hf O O O O O O O O Hf Hf Hf Hf O O O O Dy Hg O O O O Dy O Hg O O O Dy Dy O Hg Hg", "tags": "100111110011010010000000101011011001100100010100000110010011110011111001221221222221111112221121211121212221121212221122112211212111221212221111111111111111111111", "positions_angstrom": [[5.958, 5.853, 9.719], [6.033, 1.217, 6.284], [3.886, 8.082, 8.6], [4.238, 3.864, 13.077], [1.098, 1.421, 11.818], [-0.153, 6.783, 11.603], [3.119, 3.004, 12.266], [6.411, 4.431, 10.4], [4.447, 2.524, 8.011], [1.002, 2.716, 5.248], [3.419, 0.248, 11.931], [7.475, 2.197, 11.276], [8.086, 0.843, 7.97], [1.402, 7.84, 9.681], [3.244, 1.565, 8.541], [6.092, 9.52, 7.817], [0.526, 4.476, 12.767], [9.304, 9.105, 8.019], [6.905, 5.936, 6.013], [1.547, 9.244, 5.851], [5.449, 5.414, 8.263], [9.769, 4.477, 8.48], [0.288, 3.91, 7.38], [2.596, 6.413, 5.974], [5.914, 0.318, 12.524], [10.462, 9.365, 5.572], [10.19, 0.425, 9.827], [6.982, 0.121, 6.987], [4.39, 5.452, 12.683], [4.686, 6.523, 10.503], [2.14, 1.703, 5.862], [8.764, 4.429, 11.664], [4.046, 6.858, 11.943], [4.805, 9.402, 8.788], [7.857, 9.764, 5.918], [8.683, 3.433, 9.201], [2.437, 7.172, 11.964], [8.753, 5.523, 7.79], [1.642, 5.239, 5.376], [2.672, 1.651, 11.548], [5.622, 3.816, 6.112], [9.032, 7.354, 5.956], [8.516, 5.862, 6.226], [6.591, 1.793, 12.59], [4.952, 2.414, 6.46], [0.011, 0.234, 11.411], [9.152, 8.893, 6.384], [4.192, 6.049, 5.955], [2.104, 0.169, 5.31], [2.278, 7.878, 5.269], [9.487, 4.816, 5.365], [2.832, 1.974, 9.997], [0.671, 9.251, 11.762], [5.515, 5.344, 6.628], [2.284, 7.912, 8.352], [5.18, 9.559, 10.344], [2.138, 6.531, 7.529], [2.01, 1.713, 7.499], [8.848, 10.298, 9.05], [1.098, 7.77, 11.243], [10.282, 5.129, 11.457], [7.797, 3.624, 10.546], [3.814, 0.082, 8.378], [1.738, 9.137, 7.455], [0.12, 4.907, 9.853], [7.971, 9.815, 10.271], [7.189, 6.867, 9.698], [4.671, 8.316, 12.522], [4.779, 9.852, 11.87], [0.465, 4.179, 5.79], [3.65, 2.209, 5.513], [8.482, 1.232, 17.084], [6.964, 9.907, 22.883], [1.717, 2.896, 22.901], [7.111, 8.252, 18.714], [1.717, 9.9, 22.889], [4.16, 6.393, 22.95], [2.229, 8.054, 18.88], [5.589, 2.896, 21.409], [9.404, 2.9, 22.947], [6.964, 2.903, 22.877], [0.344, 9.901, 21.417], [9.406, 6.403, 22.941], [7.697, 8.322, 13.46], [6.399, 3.949, 16.973], [8.306, 9.908, 19.058], [0.608, 6.34, 19.177], [7.136, 2.292, 15.836], [2.134, 4.665, 18.81], [1.716, 6.403, 22.899], [4.16, 2.891, 22.945], [0.346, 2.902, 21.426], [4.546, 2.851, 17.463], [8.378, 2.81, 19.022], [9.729, 4.65, 21.131], [4.499, 9.944, 17.523], [1.753, 8.148, 20.937], [5.958, 1.096, 17.291], [5.145, 2.314, 15.49], [0.676, 1.322, 17.255], [7.001, 8.15, 20.932], [10.188, 6.418, 17.287], [9.727, 8.152, 21.125], [3.45, 4.473, 17.122], [1.756, 4.653, 20.944], [8.259, 8.151, 22.514], [3.008, 1.143, 22.522], [7.26, 1.086, 18.866], [0.887, 8.172, 17.364], [7.002, 4.658, 20.928], [1.952, 1.184, 18.905], [4.16, 9.893, 22.947], [6.37, 6.383, 19.115], [9.406, 9.901, 22.94], [8.256, 1.151, 22.511], [7.0, 1.151, 20.925], [0.32, 6.536, 15.39], [9.014, 3.238, 15.56], [9.728, 1.154, 21.127], [4.473, 1.144, 21.126], [3.454, 8.293, 17.16], [3.096, 10.088, 15.008], [4.478, 4.647, 21.134], [3.008, 8.143, 22.523], [5.802, 2.922, 19.238], [7.167, 4.529, 18.811], [8.256, 4.65, 22.514], [1.836, 0.966, 15.546], [5.59, 9.897, 21.415], [3.174, 6.342, 19.096], [6.157, 8.778, 16.987], [3.029, 6.47, 14.879], [1.752, 1.156, 20.937], [4.476, 8.145, 21.132], [3.25, 1.178, 17.136], [6.966, 6.402, 22.893], [0.624, 10.019, 19.304], [0.347, 6.401, 21.422], [5.595, 6.397, 21.42], [3.012, 4.644, 22.527], [9.811, 3.03, 17.554], [5.759, 9.864, 19.241], [3.709, 3.947, 14.575], [8.852, 4.958, 17.832], [7.557, 1.835, 13.904], [1.643, 4.768, 14.935], [6.466, 7.651, 15.069], [0.584, 2.93, 19.27], [8.703, 7.79, 17.53], [3.17, 9.965, 19.063], [5.599, 3.05, 12.802], [9.767, 2.638, 13.46], [0.36, 10.007, 15.327], [9.306, 9.285, 14.184], [9.455, 0.588, 12.569], [0.823, 4.498, 17.11], [3.151, 2.861, 19.058], [9.874, 9.85, 17.547], [2.015, 8.224, 15.427], [1.143, 2.495, 14.564], [7.587, 7.968, 11.39], [4.774, 5.826, 15.98]]}, "notes_on_the_results": {"known_limit": "Where our DFT code holds a lanthanide's 4f shell in the core, it uses pslibrary's PAW files with an added f projector. That projector was set by agreement with VASP, so a repeat in VASP isn't wholly independent. "}, "run_times": ["melt and quench of 2 cells with the learned potential PET-MAD, 64 runs (162 atoms): 2,277 to 5,205 s each on 4 vCPUs (AMD EPYC, Intel Xeon).", "r²SCAN relaxation in our DFT code, 122 runs (162 atoms): 187 to 1,549 s each on 16 vCPUs (AMD EPYC, Intel Xeon).", "HSE06 single point in our DFT code, 3 runs (162 atoms): 560 to 1,473 s each on 16 vCPUs (AMD EPYC, Intel Xeon)."]}